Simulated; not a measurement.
{"formula": "Ag2CrO4", "space_group": "Pnma", "property": "the band gap in LAK, TASK, mTASK or HLE17, semilocal stand-ins for a hybrid", "method": {"name": "a meta-GGA made for gaps, starting from the crystal as relaxed in r²SCAN", "program": "VASP 6.6.1", "settings": {"functional": "HLE17"}, "run_in": "HLE17", "in_general": "Each meta-GGA is self-consistent on the ground state's structure and magnetic order, without spin–orbit coupling. Against measured gaps, our mean signed errors for s–p semiconductors and for insulators over 4.5 eV were: TASK +0.1 and −0.5 eV, mTASK +0.4 and +0.5, LAK −0.2 and −2.4, HLE17 −0.3 and −1.7, and r²SCAN −0.6 and −2.5. All were low for oxides with empty d shells, and TASK averaged −0.7 in oxides and fluorides. VASP gives the levels, and our own scripts find the band edges. Any check in GPAW calls Libxc through a wrapper of our own for LAK and HLE17, and makes some of its PAW files afresh.", "caveats": ["HLE17's authors scaled its exchange and correlation empirically, partly to match semiconductors' measured band gaps, and this crystal may have been among those used."]}, "values": {"band_gap_in_HLE17_in_eV": 1.55, "excess_of_the_least_direct_gap_over_the_band_gap_in_HLE17_in_eV": 0.08}, "structure": {"cell": {"a": 10.028, "b": 6.942, "c": 5.51}, "sites": [["Ag", "4a", 0, 0, 0], ["Ag", "4c", 0.1355, 0.25, 0.5086], ["Cr", "4c", 0.3176, 0.25, 0.0223], ["O", "4c", 0.1534, 0.25, 0.0782], ["O", "4c", 0.3496, 0.25, 0.729], ["O", "8d", 0.1152, 0.5566, 0.6482]], "relaxed_in": "r²SCAN", "starting_structure": "a measured one from the Crystallography Open Database"}, "notes_on_the_results": {"notes": ["Band gap in HLE17, by VASP, on the structure that r²SCAN gave: 1.55 eV, indirect, from Γ to the zone-boundary point k = (0, 0.5, 0.5). The least direct gap is 1.64 eV, at a point near k = (0, 0.33, 0.43). Here k is in the reciprocal axes of the conventional cell.", "Band gap in r²SCAN itself, by our DFT code in the ground state: 1.49 eV, indirect, from Γ to the zone-boundary point k = (0, 0.5, 0.5)."]}, "run_times": {"this_calculation": ["VASP, HLE17 ground state and band-edge search (28 atoms, 24 k-points): 41 min on 16 vCPUs (AMD EPYC)."]}}